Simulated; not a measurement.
{"material": "P6₃/mmc Zr(10-11) on Pm-3m SrMg(110)", "family": "joints between two conductors", "design": {"substrate": "SrMg", "film": "Zr", "fit": 1}, "method": "One abrupt interface between two stoichiometric slabs in vacuum, at 0 K, with the film strained to the substrate. Indices are on the axes of each space group's standard setting. Each crystal was relaxed beforehand in r²SCAN+rVV10 in VASP. The learned potential PET-MAD ranked its faces and endings, and with D3 chose the arrangement, and but for magnetic metals and some other magnets set the film's thinning and inner displacements and each slab's far face, which DFT holds as they are. r²SCAN+rVV10 in our DFT code (PAW, 480 eV, dipole correction) relaxed up to 6 Å on each side of the interface, and the same atoms of each slab alone, for up to three pairs of endings. The values are those of the pair with the highest work of separation less the cost of its two cuts, which is the potential's less what the bare slabs gain in DFT.", "check_against_measurements": {"summary": "The works were compared with published values for 30 pairs. The 6 pairs of solid elements, whose values rest on estimated surface energies, were 0.27 J/m² off (root mean square), but the 24 of a metal on a carbide, nitride or boride, mostly measured as liquid drops and then raised by 28% (the median by which the solid metals' calculated surface energies exceed their liquids' measured surface tensions), were 1.3 J/m² too high on average, and their differences hardly beat predicting none (1.15 against 1.26 J/m²). The work functions of 41 faces, nearly all of elements, were 0.31 eV off, and 0.11 eV too low on average. Works between other compounds, and the distance, are unchecked. About a fifth of the library was added after this comparison: most of its magnets, ordered alloys and semimetals, every crystal of over 24 atoms, and those with Pr, Nd or a noble gas.", "properties": {"work of separation": {"bar": "missed, with an error in a change of 1.18 J/m², against a bar of 0.45 and 1.44 for predicting no change", "least_change_taken_as_resolved": "1.45 J/m²"}, "contact potential": {"bar": "missed, with an error in a change of 0.41 eV, against a bar of 0.30 and 0.82 for predicting no change", "least_change_taken_as_resolved": "0.45 eV"}}}, "warnings": ["Nothing tests how far the two crystals would react in time, or whether this interface could be grown. Other faces, endings or oxygen contents can give very different values."], "substrate": {"formula": "SrMg", "space_group": "Pm-3m", "lattice_lengths_A": [4.179, 4.179, 4.179], "face": "(110)", "cells_in_the_ending": 1, "outer_planes_before_relaxing": "SrMg, SrMg at 3.0 Å", "on_the_relaxed_bare_face": "each element's outermost atom lies at a depth of 0.0 Å for Sr and 0.3 Å for Mg", "bare_work_function_eV": 2.96}, "film": {"formula": "Zr", "space_group": "P6_3/mmc", "lattice_lengths_A": [3.236, 3.236, 5.14], "face": "(10-11)", "cells_in_the_ending": 1, "outer_planes_before_relaxing": "Zr, Zr at 0.4 Å, Zr at 2.5 Å, Zr at 2.9 Å", "note": "The lattice lengths are the unstrained crystal's, and the bare levels the strained film's.", "bare_work_function_eV": 3.71}, "fit": "5 cells of Zr(10-11) on 4 of SrMg(110), with [1-543] along [1-12], in 98.8 Å² and 82 atoms; the film is strained by +3.3% and +0.9% in the plane and −2.0% along its normal", "values": {"work_of_separation_J_per_m2": 1.88, "shortest_distance_across_A": 3.04, "contact_potential_eV": 0.76}, "standard_errors": {}, "definitions": {"work_of_separation_J_per_m2": "The energy to part the interface into two relaxed slabs, with the film still strained.", "shortest_distance_across_A": "The shortest distance between an atom of the substrate and one of the film.", "contact_potential_eV": "The film's work function less the substrate's, on the bare faces that join."}, "search": ["the learned potential PET-MAD, with D3's dispersion, relaxed 32 placings, and has a work of separation of 1.92 J/m² for this one", "SrMg ends, before relaxing and in one cell of its face, in SrMg, SrMg at 3.0 Å", "Zr ends, before relaxing and in one cell of its face, in Zr, Zr at 0.4 Å, Zr at 2.5 Å, Zr at 2.9 Å"], "other_endings": [], "bonding": "shortest distance across 3.04 Å (Zr–Mg, the film's atom first); contacts within 1.17 times their covalent radii and 0.7 Å of both atoms' shortest: Zr–Mg 16.2 per nm² at 3.04–3.54 Å, Zr–Sr 10.1 per nm² at 3.37–3.73 Å", "structure": {"cell_A": [[8.358, 5.91, 0.0], [-8.358, 5.91, 0.0], [0.0, 0.0, 34.56]], "symbols": "Sr Mg Sr Mg Sr Mg Sr Mg Sr Mg Sr Mg Sr Mg Sr Mg Sr Mg Sr Mg Sr Mg Sr Mg Sr Mg Sr Mg Sr Mg Sr Mg Zr Zr Zr Zr Zr Zr Zr Zr Zr Zr Zr Zr Zr Zr Zr Zr Zr Zr Zr Zr Zr Zr Zr Zr Zr Zr Zr Zr Zr Zr Zr Zr Zr Zr Zr Zr Zr Zr Zr Zr Zr Zr Zr Zr Zr Zr Zr Zr Zr Zr", "substrate_atoms": 32, "positions_from_the_learned_potential_A": [[-4.18, 8.86, 6.5], [-2.09, 5.9, 6.71], [-4.18, 5.91, 9.51], [-2.09, 8.87, 9.4], [-4.18, 8.82, 12.61], [-2.12, 5.86, 12.37], [-4.17, 5.44, 15.42], [-2.38, 8.94, 15.96], [0.0, 2.95, 6.5], [-6.27, 5.9, 6.71], [0.0, 11.82, 9.51], [2.09, 2.96, 9.4], [0.02, 2.93, 12.47], [-6.23, 5.86, 12.37], [8.3, 5.94, 15.19], [2.39, 3.03, 15.95], [0.0, 8.86, 6.5], [2.09, 5.9, 6.71], [0.0, 5.91, 9.51], [2.09, 8.87, 9.4], [-0.01, 8.84, 12.47], [2.14, 5.86, 12.32], [0.07, 5.93, 15.2], [1.24, 8.96, 16.11], [4.18, 8.86, 6.5], [6.27, 5.9, 6.71], [4.18, 5.91, 9.51], [-2.09, 2.96, 9.4], [4.18, 8.84, 12.35], [6.23, 5.86, 12.32], [4.18, 6.26, 15.29], [-1.23, 3.05, 16.11], [-2.48, 9.81, 28.06], [-2.5, 6.49, 27.58], [-0.81, 8.58, 25.84], [-0.82, 5.31, 25.29], [-2.49, 7.21, 23.38], [-0.82, 9.9, 22.91], [-0.82, 5.87, 20.96], [-2.5, 8.57, 20.49], [-0.81, 10.44, 18.48], [-0.81, 7.26, 18.2], [0.86, 9.81, 28.06], [0.84, 6.49, 27.58], [2.54, 8.58, 25.84], [2.52, 5.31, 25.29], [0.85, 7.21, 23.38], [2.52, 9.9, 22.91], [2.52, 5.84, 20.96], [0.83, 8.57, 20.51], [-5.83, 4.58, 18.57], [2.52, 7.2, 18.25], [-4.16, 3.9, 28.06], [4.19, 6.49, 27.58], [-2.48, 2.67, 25.84], [5.86, 5.31, 25.29], [4.2, 7.21, 23.38], [-2.5, 3.99, 22.91], [5.87, 5.85, 20.97], [4.18, 8.55, 20.54], [-2.52, 4.57, 18.57], [5.84, 7.21, 18.26], [2.53, 3.9, 28.06], [-5.84, 6.49, 27.58], [-4.15, 8.58, 25.84], [-4.17, 5.31, 25.29], [-5.83, 7.21, 23.38], [4.19, 3.99, 22.91], [-4.16, 5.88, 20.97], [2.51, 2.65, 20.49], [4.18, 4.54, 18.46], [-4.18, 7.3, 18.2], [-0.81, 3.9, 28.06], [7.53, 6.49, 27.58], [0.86, 2.67, 25.84], [-7.51, 5.31, 25.29], [-0.82, 1.3, 23.38], [0.85, 3.99, 22.91], [-7.52, 5.86, 20.95], [-0.82, 2.66, 20.51], [0.82, 4.53, 18.48], [0.81, 1.36, 18.2]], "relaxed_positions_A": [[-4.18, 8.86, 6.5], [-2.09, 5.9, 6.71], [-4.18, 5.91, 9.51], [-2.09, 8.87, 9.4], [-4.18, 8.79, 12.59], [-2.13, 5.83, 12.37], [-4.18, 5.43, 15.43], [-2.37, 8.92, 15.94], [0.0, 2.95, 6.5], [-6.27, 5.9, 6.71], [0.0, 11.82, 9.51], [2.09, 2.96, 9.4], [0.01, 2.91, 12.46], [-6.23, 5.83, 12.37], [8.3, 5.92, 15.21], [2.38, 3.01, 15.94], [0.0, 8.86, 6.5], [2.09, 5.9, 6.71], [0.0, 5.91, 9.51], [2.09, 8.87, 9.4], [-0.0, 8.82, 12.46], [2.15, 5.82, 12.34], [0.06, 5.92, 15.21], [1.24, 8.95, 16.12], [4.18, 8.86, 6.5], [6.27, 5.9, 6.71], [4.18, 5.91, 9.51], [-2.09, 2.96, 9.4], [4.18, 8.81, 12.35], [6.22, 5.82, 12.34], [4.18, 6.22, 15.33], [-1.23, 3.04, 16.13], [-2.49, 9.83, 28.11], [-2.51, 6.51, 27.63], [-0.82, 8.6, 25.89], [-0.83, 5.34, 25.34], [-2.5, 7.23, 23.43], [-0.83, 9.93, 22.97], [-0.81, 5.86, 21.0], [-2.51, 8.54, 20.54], [-0.83, 10.45, 18.56], [-0.8, 7.3, 18.2], [0.85, 9.83, 28.11], [0.84, 6.51, 27.63], [2.53, 8.6, 25.89], [2.51, 5.34, 25.34], [0.84, 7.23, 23.43], [2.51, 9.93, 22.97], [2.51, 5.83, 21.01], [0.84, 8.56, 20.56], [-5.84, 4.57, 18.66], [2.52, 7.25, 18.29], [-4.16, 3.92, 28.11], [4.18, 6.51, 27.63], [-2.49, 2.69, 25.89], [5.86, 5.34, 25.34], [4.19, 7.23, 23.43], [-2.5, 4.01, 22.97], [5.87, 5.83, 21.01], [4.18, 8.53, 20.58], [-2.51, 4.57, 18.66], [5.84, 7.25, 18.29], [2.52, 3.92, 28.11], [-5.85, 6.51, 27.63], [-4.16, 8.6, 25.89], [-4.17, 5.34, 25.34], [-5.84, 7.23, 23.43], [4.18, 4.01, 22.97], [-4.17, 5.85, 21.01], [2.51, 2.63, 20.54], [4.18, 4.55, 18.57], [-4.18, 7.35, 18.2], [-0.82, 3.92, 28.11], [7.52, 6.51, 27.63], [0.86, 2.69, 25.89], [-7.52, 5.34, 25.34], [-0.83, 1.32, 23.43], [0.84, 4.01, 22.97], [-7.54, 5.86, 21.0], [-0.83, 2.65, 20.56], [0.84, 4.54, 18.57], [0.81, 1.39, 18.2]], "largest_force_eV_per_A": 0.016}, "run_times": ["structure search with the learned potential PET-MAD and D3 (82 atoms): 66 s on 16 vCPUs (AMD EPYC).", "r²SCAN+rVV10 relaxation of a slab in our DFT code, 2 runs (32 to 82 atoms): 31 to 617 s each on 16 vCPUs (AMD EPYC).", "r²SCAN+rVV10 single point of a slab in our DFT code, 2 runs (32 to 82 atoms): 85 to 629 s each on 16 vCPUs (AMD EPYC).", "r²SCAN+rVV10 relaxation of a slab in our DFT code (50 atoms): 60 s on 16 vCPUs (AMD EPYC).", "r²SCAN+rVV10 single point of a slab in our DFT code (50 atoms): 50 s on 16 vCPUs (AMD EPYC)."]}